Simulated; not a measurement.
{"formula": "Ba4SbAsCl2", "space_group": "P2/m", "property": "effective masses", "method": {"name": "r²SCAN+rVV10 without spin–orbit coupling or phonons, as the bare bands' conductivity masses, averaged over each edge's carriers at 300 K", "program": "The DFT code and BoltzTraP2 26.3.1", "known_error": "In our tests against HSE06 with spin–orbit coupling, r²SCAN's mean masses were 8% off for the electrons of 12 semiconductors and 13% off for the holes of nine, which were mostly too light."}, "notes": ["A carrier's mass is the harmonic mean over directions.", "The distance to the next band is the least at one k-point, among the states within 0.1 eV of the edge.", "Spin–orbit coupling on its heavy atoms can change the masses markedly.", "Values are capped at 50 mₑ. A heavier mass is only rough, and the interpolation's noise can make it far too light.", "Coordinates of k are in the reciprocal axes of the conventional cell.", "The remaining notes are on the crystal's structure and ground state.", "Without spin–orbit coupling, a narrow gap in r²SCAN+rVV10 of a compound of Sb, Te, Hg or Tl can be too wide as well as too narrow."], "values": {"electron_mass_mₑ": 0.46, "electron_masses_by_direction_mₑ": {"normal to the bc plane": 0.44, "along b": 0.47, "along c": 0.49}, "electron_density_of_states_mass_mₑ": 0.97, "effective_density_of_conduction_states_at_300_K_per_cm3": 2.4e+19, "conduction_bottom_at": "zone-boundary point k = (0.5, 0.5, −0.5)", "distance_to_the_next_conduction_band_eV": 0.0, "hole_mass_mₑ": 1.3, "hole_masses_by_direction_mₑ": {"along b": 0.51, "along [101]": 3.1, "at 4° from [10−1]": "over 50"}, "hole_density_of_states_mass_mₑ": 2.8, "effective_density_of_valence_states_at_300_K_per_cm3": 1.2e+20, "valence_top_at": "Γ", "distance_to_the_next_valence_band_eV": 0.08}, "structure": {"cell": {"a": 7.88, "b": 4.846, "c": 8.414, "beta": 110.88}, "sites": [["Ba", "2m", 0.2384, 0, 0.738], ["Ba", "2n", 0.242, 0.5, 0.2573], ["Sb", "1a", 0, 0, 0], ["As", "1f", 0, 0.5, 0.5], ["Cl", "1e", 0.5, 0.5, 0], ["Cl", "1g", 0.5, 0, 0.5]], "relaxed_in": "r²SCAN+rVV10", "starting_structure": "a calculated one from the Alexandria database"}, "ground_state": {"method": "r²SCAN+rVV10", "program": "dft", "energy_above_hull_meV_per_atom": 47, "magnetic_order": "none"}, "notes_on_the_results": {"notes": ["The conduction band comes within 0.02 eV of its bottom at Γ too.", "Holes, whose edge lies at Γ: 0.51 mₑ along b, 3.13 along [101] and 110 at 4° from [10−1], with a harmonic mean of 1.31. Their density-of-states mass, with all bands and valleys, is 2.85 mₑ. At the edge's own wavevector, the next band lies 0.17 eV lower. Among the states within 0.1 eV of the edge, that vertical distance falls to about 0.08 eV."]}, "run_times": {"this_property": ["r²SCAN+rVV10 single point with band energies (8 atoms, 32 k-points, bands at 52 k-points): 20 s on 4 vCPUs (Intel Xeon).", "r²SCAN+rVV10 single point with band energies, 5 runs (8 atoms, 32 k-points): from 12 s (bands at 257 k-points) to 26 s (bands at 253 k-points) on 16 vCPUs (Intel Xeon), summing to 1.7 min.", "BoltzTraP2, band interpolation and Boltzmann transport (8 atoms, 6 bands, 807 irreducible k-points): 24 s on 4 vCPUs (AMD EPYC).", "Together these used 30 vCPU-minutes."]}}